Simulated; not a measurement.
{"formula": "TiSnBi", "space_group": "Fddd", "property": "Bader charges", "method": {"name": "r²SCAN, with Bader's analysis of the density", "program": "our DFT code", "known_error": "In our tests on over 100 crystals, our DFT code's and VASP's mean charges of an element differed by 0.01 e in the median, and by about 0.3 e at most, in perchlorates, where our DFT code's match a calculation with all the electrons."}, "notes": ["A Bader charge is not an oxidation state: in a salt it's usually smaller, and in an alloy it also counts how the atoms share the space.", "Our own script averages the atoms' charges, and gives any maximum of the density on a bond between two like atoms of a non-metal or metalloid to those atoms.", "Electrons between the atoms, as in an electride, count as an atom's unless the density has a maximum there.", "The values leave out spin–orbit coupling."], "values": {"mean_charges_e": {"Ti": 1.01, "Sn": -0.5, "Bi": -0.51}, "mean_basin_volumes_Å3": {"Ti": 12.7, "Sn": 27.6, "Bi": 29.2}}, "structure": {"origin_choice": 2, "cell": {"a": 5.66, "b": 9.977, "c": 19.67}, "sites": [["Ti", "16g", 0.125, 0.125, 0.2522], ["Sn", "16f", 0.125, 0.2908, 0.125], ["Bi", "16g", 0.125, 0.125, 0.5453]], "relaxed_in": "r²SCAN", "starting_structure": "a calculated one from the Alexandria database"}, "ground_state": {"method": "r²SCAN", "program": "our DFT code", "energy_above_hull_meV_per_atom": 43, "magnetic_order": "none"}, "run_times": {"this_property": ["Our DFT code, r²SCAN single point with Bader charges (12 atoms, 320 k-points): 16 s on 16 vCPUs (AMD EPYC)."]}}